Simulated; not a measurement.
{"formula": "Cs2TiI2Br4", "space_group": "I4/mmm", "property": "refractive index and optical absorption", "method": {"name": "r²SCAN+rVV10 by independent particles, moved to HSE06's gap, without excitons, local fields, phonons or spin–orbit coupling", "program": "dft", "known_error": "In our tests on 54 crystals with direct gaps over 1.2 eV, it missed the refractive index measured below the gap by 3% on average, while Abbe numbers were about a quarter too high, and absorption near the edge was often only half the measured."}, "notes": ["If p, d or f levels of I form a band edge, spin–orbit coupling mixes them, which can brighten a weak or forbidden transition, though not one that parity forbids, and can shrink the spread between polarisations.", "The onsets share the error of HSE06's gap. We have no test on such crystals, and in our tests on other compounds of early transition metals HSE06 was usually wider than the measured gap, mostly an edge of absorption, by 0.4 to 1.0 eV.", "The remaining notes are on the crystal's structure and ground state.", "The gap of a halide in r²SCAN+rVV10 is typically 25 to 35% too narrow, by our tests.", "With spin–orbit coupling a gap in r²SCAN+rVV10 is usually too narrow, so it needn't be nearer the real one than the gap without."], "caution": "Some of these results are doubtful; see the notes after them.", "values": {"refractive_index_at_long_wavelengths": 2.12, "electronic_permittivity": 4.5, "refractive_index_at_589_nm": 2.45, "refractive_index_at_589_nm_by_polarisation": {"across c": 2.38, "along c": 2.59}, "birefringence_at_long_wavelengths": 0.103, "birefringence_at_589_nm": 0.203, "abbe_number": null, "onset_of_direct_absorption_at_1_per_μm_eV": 2.25, "onset_above_band_gap_eV": 0.14, "onset_of_direct_absorption_at_10_per_μm_eV": 2.5, "direct_absorption_at_589_nm_per_μm": 0, "efficiency_of_an_ideal_solar_cell_0.5_μm_thick_by_direct_absorption_percent": 16.4}, "structure": {"cell": {"a": 7.8, "c": 10.711}, "sites": [["Cs", "4d", 0, 0.5, 0.25], ["Ti", "2a", 0, 0, 0], ["I", "4e", 0, 0, 0.2591], ["Br", "8h", 0.2276, 0.2276, 0]], "relaxed_in": "r²SCAN+rVV10", "starting_structure": "a calculated one from the Alexandria database"}, "ground_state": {"method": "r²SCAN+rVV10", "program": "dft", "energy_above_hull_meV_per_atom": 6, "magnetic_order": "none"}, "notes_on_the_results": {"notes": ["Every transition is moved up by 0.83 eV, which makes the least direct gap 2.17 eV, as in HSE06. The band gap in HSE06 is 2.11 eV, and without phonons nothing is absorbed between the two.", "The transition across r²SCAN+rVV10's least direct gap, at Γ, is forbidden or nearly so: its Kane energy 2|p|²/m is under 0.01 eV. The first transition at that point whose mean Kane energy is 1 eV or more lies 1.35 eV higher.", "Some polarisation reaches 1 per μm at 2.22 eV, and at 2.40 eV all of them do, a spread of 0.18 eV. By axis, it is first reached at 2.22 eV across c and 2.40 eV along c.", "Up to 9 eV, the mean ε₂, smoothed by 0.1 eV, has 6 peaks, of which the lowest in energy and the most prominent are 5.6 at 2.7 eV, 4.6 at 4.1 eV, 2.2 at 6.6 eV and 4.2 at 8.4 eV.", "The mean index rises by 0.8581 from 656 to 486 nm, for an Abbe number of 1.7, which doesn't count, since the crystal absorbs at or near those wavelengths.", "Sunlight (AM1.5G) offers 12.2 mA/cm² above the band gap of 2.11 eV, of which a film 500 nm thick on a mirror, with no reflection at its front, absorbs 9.9 by direct transitions. With only the radiative loss of a perfect absorber with that gap, a film's efficiency would be 16.4%.", "Spin–orbit coupling, which is left out, narrows the least direct gap by 0.23 eV, and may move the onsets by as much. The absorption at 589 nm could then be much stronger."]}, "run_times": {"this_property": ["HSE06 single point with band energies (9 atoms, 75 k-points, bands at 6 k-points): 37 s on 16 vCPUs (Intel Xeon).", "r²SCAN+rVV10 single point with independent-particle optics (9 atoms, 75 k-points, 107 bands, k·p interpolation between the k-points): 51 s on 4 vCPUs (Intel Xeon).", "r²SCAN+rVV10 single point with independent-particle optics (9 atoms, 75 k-points, 1 k-point for the optics, 21 empty bands): 32 s on 4 vCPUs (Intel Xeon).", "Together these used 15 vCPU-minutes."]}}